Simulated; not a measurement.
{"formula": "LiScCl4", "space_group": "P2/m", "property": "spin–orbit splittings at the band edges", "method": {"name": "r²SCAN with spin–orbit coupling", "program": "dft", "known_error": "In our tests on 11 semiconductors with no atom heavier than tellurium, r²SCAN's split-off energies were typically 5% under the measured ones (in Carrier and Wei, arXiv:cond-mat/0403409), while its gaps are usually too narrow, and its spin splittings have had only one test against measurement (Sakano et al., arXiv:1205.3005)."}, "notes": ["The bands, and so the gap, were made self-consistent with spin–orbit coupling, with no atom moved.", "The crystal has an inversion, which with time reversal keeps every level twofold, so no band's spins are split.", "Coordinates of k are in the reciprocal axes of the conventional cell.", "The remaining notes are on the crystal's structure and ground state.", "The gap of a halide in r²SCAN+rVV10 is typically 25 to 35% too narrow, by our tests."], "caution": "Some of these results are doubtful; see the notes after them.", "values": {"r²SCAN_gap_without_the_coupling_eV": 3.47, "r²SCAN_gap_with_the_coupling_eV": 3.45, "valence_top_at": "near k = (0.12, 0, 0)", "conduction_bottom_at": "Γ", "valence_spin_splitting_meV": 0, "valence_spin_splitting_coefficient_α_eV_Å": 0, "conduction_spin_splitting_meV": 0, "conduction_spin_splitting_coefficient_α_eV_Å": 0}, "structure": {"cell": {"a": 6.304, "b": 3.673, "c": 5.805, "beta": 88.65}, "sites": [["Li", "1a", 0, 0, 0], ["Sc", "1e", 0.5, 0.5, 0], ["Cl", "2m", 0.3382, 0, 0.2447], ["Cl", "2n", 0.1812, 0.5, 0.7706]], "relaxed_in": "r²SCAN+rVV10", "starting_structure": "a calculated one from the Alexandria database"}, "ground_state": {"method": "r²SCAN+rVV10", "program": "dft", "energy_above_hull_meV_per_atom": 17, "magnetic_order": "none"}, "notes_on_the_results": {"notes": ["Without the coupling, the valence edge at Γ has three levels within 238 meV. With it, the second pair of levels there lies 150 meV lower than the first, and the third 283 meV lower. The closest fit to one threefold level has a split-off energy of 129 meV. That doesn't count as a value, since without the coupling another level lies only 84 meV beyond them, and may be among those pairs.", "Without the coupling, the conduction edge isn't a threefold level that lies clear of the other bands, so it gets no split-off energy.", "The remaining notes are on the crystal's structure and ground state.", "The crystal's relaxation moved far from the starting structure."]}, "run_times": {"this_property": ["r²SCAN single point, 2 runs (6 atoms): 7 s (72 k-points) and 14 s (280 k-points) on 4 vCPUs.", "r²SCAN single point with band energies, 2 runs (6 atoms, 72 k-points): 9 s (bands at 5 k-points) and 11 s (bands at 153 k-points) on 4 vCPUs (AMD EPYC).", "r²SCAN+SOC single point with band energies (6 atoms, 72 k-points, with a search for the band edges over many further k-points): 5 s on 16 vCPUs (AMD EPYC).", "Together these used 4.1 vCPU-minutes."]}}